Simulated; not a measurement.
{"formula": "GaVO3", "space_group": "P2_1/m", "property": "Bader charges", "method": {"name": "r²SCAN+U (U = 1 eV on V), with Bader's analysis of the density", "program": "our DFT code", "known_error": "In our tests on over 100 crystals, our DFT code's and VASP's mean charges of an element differed by 0.01 e in the median, and by about 0.3 e at most, in perchlorates, where our DFT code's match a calculation with all the electrons."}, "notes": ["A Bader charge is not an oxidation state: in a salt it's usually smaller, and in an alloy it also counts how the atoms share the space.", "Our own script averages the atoms' charges, and gives any maximum of the density on a bond between two like atoms of a non-metal or metalloid to those atoms.", "The remaining notes are on the crystal's structure and ground state.", "In our tests on oxides, the gap in r²SCAN with a U missed measured ones by 0.5 eV on average, and was about as often too wide as too narrow.", "r²SCAN+U can choose the wrong magnetic order, or give one to a crystal that really has none."], "caution": "The crystal's structure or ground state is in some doubt; see the notes after the results.", "values": {"mean_charges_e": {"Ga": 1.96, "V": 1.94, "O": -1.3}, "mean_basin_volumes_Å3": {"Ga": 8.0, "V": 9.1, "O": 13.2}}, "structure": {"cell": {"a": 5.068, "b": 3.118, "c": 7.317, "beta": 100.73}, "sites": [["Ga", "2e", 0.1533, 0.25, 0.1538], ["V", "2e", 0.2748, 0.25, 0.582], ["O", "2e", 0.4662, 0.25, 0.36], ["O", "2e", 0.7881, 0.25, 0.9628], ["O", "2e", 0.966, 0.25, 0.3579]], "relaxed_in": "r²SCAN+U (U = 1 eV on V)", "starting_structure": "a calculated one from the Alexandria database"}, "ground_state": {"method": "r²SCAN+U", "program": "our DFT code", "energy_above_hull_meV_per_atom": 114, "magnetic_order": "antiferromagnetic"}, "notes_on_the_results": {"notes": ["The remaining notes are on the crystal's structure and ground state.", "The crystal lies 114 meV per atom above another structure of this formula, one from our own calculations in space group C2/c."]}, "run_times": {"this_property": ["Our DFT code, r²SCAN+U single point with Bader charges (20 atoms, 192 k-points, spin-polarised): 41 s on 16 vCPUs (AMD EPYC)."]}}